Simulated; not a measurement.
{"formula": "CrTiVO6", "space_group": "P4_2nm", "property": "phonon spectrum", "method": {"name": "harmonic phonons by finite displacements in r²SCAN+U", "program": "Our DFT code for the forces and phonopy 4.13 for the interpolation, with our own scripts for the force constants and sums", "known_error": "In our tests of r²SCAN, 11 of 136 crystals with a measured structure had an imaginary mode, and in 7 crystals whose lowest mode was at 20i to 73i cm⁻¹, VASP's lay within 9 cm⁻¹ of it."}, "notes": ["The force constants are from frozen waves at 6 distinct wavevectors, on a superlattice that is at least 9 Å across.", "The LO–TO splitting is from Born charges and ε∞ found by perturbation theory in our DFT code with PBEsol+U, on the crystal as relaxed in PBEsol+U, with a U of 2.8 eV on Cr and 2.4 eV on V, so the longitudinal modes and the highest frequency are less sure than the rest.", "The zone's boundary is listed only where a wave doubles the cell.", "The dispersion's lines are in the reciprocal axes of the conventional cell, and run from Γ up to the wave that doubles the primitive cell. A point with * is interpolated, which is least sure for the lowest branches, and can make a real mode imaginary. At ζ = 0 the longitudinal modes have their shift for that direction. On a superlattice under 10 Å across, a low mode with * can be off by half or more, as one was in our test of HfVGe.", "A negative frequency is an imaginary one.", "The remaining notes are on the crystal's structure and ground state.", "In our tests on oxides, the gap in r²SCAN with a U missed measured ones by 0.5 eV on average, and was about as often too wide as too narrow.", "r²SCAN+U can choose the wrong magnetic order, or give one to a crystal that really has none."], "caution": "Some of these results are doubtful; see the notes after them.", "values": {"has_imaginary_modes": true, "most_imaginary_frequency_cm-1": -151, "most_imaginary_at": "M", "highest_frequency_cm-1": 806, "optical_frequencies_at_gamma_cm-1": [-149, -149, 148, 155, 155, 195, 196, 196, 223, 231, 260, 260, 262, 296, 296, 327, 327, 331, 340, 340, 360, 366, 385, 385, 394, 397, 397, 406, 415, 430, 430, 440, 449, 484, 484, 513, 513, 516, 531, 533, 544, 544, 567, 567, 582, 599, 658, 689, 740, 771, 806], "frequencies_at_zone_boundary_cm-1": {"M": [-151, -151, 72, 72, 141, 141, 174, 174, 214, 214, 244, 244, 269, 269, 288, 288, 307, 307, 311, 311, 327, 327, 352, 352, 354, 354, 366, 366, 380, 380, 400, 400, 400, 400, 456, 456, 484, 484, 501, 501, 527, 527, 532, 532, 554, 554, 595, 595, 682, 682, 741, 741, 767, 767], "Z": [-144, -144, 64, 64, 109, 109, 174, 174, 179, 179, 190, 190, 268, 268, 276, 276, 306, 306, 321, 321, 322, 322, 352, 352, 377, 377, 396, 396, 429, 429, 437, 437, 441, 441, 479, 479, 484, 484, 511, 511, 535, 535, 536, 536, 571, 571, 587, 587, 647, 647, 736, 736, 791, 791], "A": [-136, -136, 28, 28, 159, 159, 218, 233, 233, 238, 248, 249, 249, 262, 266, 266, 284, 284, 287, 292, 305, 316, 348, 354, 354, 358, 358, 358, 365, 381, 422, 422, 423, 447, 472, 472, 476, 481, 504, 508, 508, 519, 519, 543, 554, 554, 588, 588, 671, 693, 739, 745, 759, 770], "X": [-104, -104, 162, 162, 171, 171, 191, 191, 202, 202, 211, 211, 259, 259, 271, 271, 290, 290, 303, 303, 331, 331, 346, 346, 372, 372, 391, 391, 405, 405, 419, 419, 441, 441, 453, 453, 485, 485, 506, 506, 539, 539, 551, 551, 576, 576, 627, 627, 654, 654, 725, 725, 773, 773], "R": [-98, -98, 120, 120, 172, 172, 187, 187, 215, 215, 233, 233, 247, 247, 288, 288, 304, 304, 307, 307, 313, 313, 333, 333, 352, 352, 379, 379, 412, 412, 420, 420, 436, 436, 484, 484, 500, 500, 510, 510, 531, 531, 543, 543, 579, 579, 623, 623, 653, 653, 739, 739, 759, 759]}, "dispersion_cm-1": {"(ζ, 0, 0)": {"ζ = 0": [-149, -147, 0, 0, 0, 148, 155, 189, 195, 196, 223, 231, 259, 260, 262, 284, 296, 314, 327, 331, 338, 340, 360, 366, 382, 385, 394, 397, 397, 406, 415, 418, 430, 440, 447, 449, 484, 497, 513, 514, 516, 531, 533, 544, 544, 567, 582, 599, 658, 689, 718, 740, 771, 806], "ζ = 1/4*": [-128, -102, 84, 124, 140, 170, 172, 176, 188, 191, 211, 235, 243, 257, 271, 276, 283, 303, 321, 324, 339, 349, 352, 369, 370, 372, 379, 402, 402, 408, 422, 424, 431, 434, 447, 453, 481, 495, 503, 509, 526, 533, 535, 560, 562, 568, 603, 605, 661, 674, 724, 737, 762, 795], "ζ = 1/2": [-104, -104, 162, 162, 171, 171, 191, 191, 202, 202, 211, 211, 259, 259, 271, 271, 290, 290, 303, 303, 331, 331, 346, 346, 372, 372, 391, 391, 405, 405, 419, 419, 441, 441, 453, 453, 485, 485, 506, 506, 539, 539, 551, 551, 576, 576, 627, 627, 654, 654, 725, 725, 773, 773]}, "(ζ, ζ, 0)": {"ζ = 0": [-149, -147, 0, 0, 0, 148, 155, 189, 195, 196, 223, 231, 259, 260, 262, 284, 296, 314, 327, 331, 338, 340, 360, 366, 382, 385, 394, 397, 397, 406, 415, 418, 430, 440, 447, 449, 484, 497, 513, 514, 516, 531, 533, 544, 544, 567, 582, 599, 658, 689, 718, 740, 771, 806], "ζ = 1/4*": [-138, -103, 90, 116, 165, 170, 178, 189, 204, 221, 227, 227, 238, 252, 264, 293, 293, 301, 306, 318, 322, 325, 349, 353, 367, 376, 385, 391, 396, 404, 411, 423, 425, 429, 447, 451, 481, 491, 496, 509, 520, 521, 549, 553, 574, 581, 584, 614, 648, 673, 730, 754, 762, 785], "ζ = 1/2": [-151, -151, 72, 72, 141, 141, 174, 174, 214, 214, 244, 244, 269, 269, 288, 288, 307, 307, 311, 311, 327, 327, 352, 352, 354, 354, 366, 366, 380, 380, 400, 400, 400, 400, 456, 456, 484, 484, 501, 501, 527, 527, 532, 532, 554, 554, 595, 595, 682, 682, 741, 741, 767, 767]}, "(0, 0, ζ)": {"ζ = 0": [-149, -149, 0, 0, 0, 148, 155, 155, 195, 196, 196, 223, 260, 260, 262, 296, 296, 327, 327, 331, 340, 340, 360, 366, 385, 385, 388, 397, 397, 403, 415, 430, 430, 440, 449, 484, 484, 513, 513, 516, 531, 531, 544, 544, 567, 567, 582, 594, 624, 658, 719, 740, 773, 806], "ζ = 1/4*": [-147, -147, 46, 46, 98, 132, 132, 155, 188, 188, 202, 219, 268, 268, 274, 286, 297, 297, 327, 327, 338, 345, 345, 351, 382, 382, 396, 396, 399, 424, 429, 436, 436, 446, 453, 484, 484, 504, 512, 512, 532, 535, 540, 540, 569, 569, 583, 591, 633, 655, 725, 741, 779, 802], "ζ = 1/2": [-144, -144, 64, 64, 109, 109, 174, 174, 179, 179, 190, 190, 268, 268, 276, 276, 306, 306, 321, 321, 322, 322, 352, 352, 377, 377, 396, 396, 429, 429, 437, 437, 441, 441, 479, 479, 484, 484, 511, 511, 535, 535, 536, 536, 571, 571, 587, 587, 647, 647, 736, 736, 791, 791]}}, "density_of_states": {"bin_width_cm-1": 50, "percent_of_modes": [0, 1, 3, 8, 8, 9, 11, 10, 10, 8, 9, 7, 2, 3, 4, 4, 0], "percent_imaginary": 3.7}, "mean_frequency_cm-1": null, "zero_point_energy_meV_per_atom": null, "vibrational_entropy_J_per_K_mol_atoms": null, "isochoric_heat_capacity_J_per_K_mol_atoms": null}, "structure": {"cell": {"a": 4.545, "c": 8.716}, "sites": [["Cr", "2a", 0, 0, 0], ["Ti", "2a", 0, 0, 0.3275], ["V", "2a", 0, 0, 0.6636], ["O", "4c", 0.1932, 0.1932, 0.511], ["O", "4c", 0.1927, 0.1927, 0.8279], ["O", "4c", 0.2019, 0.2019, 0.1706]], "relaxed_in": "r²SCAN+U (U = 1 eV on Cr, 1.4 eV on Ti and 1 eV on V)", "starting_structure": "a calculated one from the Alexandria database"}, "ground_state": {"method": "r²SCAN+U", "program": "our DFT code", "energy_above_hull_meV_per_atom": 52, "magnetic_order": "ferromagnetic"}, "notes_on_the_results": {"notes": ["There are imaginary modes at 6 of the 6 wavevectors that were calculated. The lowest calculated mode is 151i cm⁻¹ at M. It has 49% of its kinetic energy on V and 45% on Ti, and moves the atoms mostly perpendicular to c. So the crystal would distort at 0 K, unless zero-point motion prevents it. Heat can make such a structure stable, which harmonic phonons can't show.", "The optical frequencies at Γ are without the shift of the longitudinal modes, which takes none above the highest.", "The sums over the modes don't count as values, since they need every mode to be real. With every imaginary mode, which is 3.7% of all, taken as a real one of the same size, the sums over the zone give a mean frequency of 396 cm⁻¹, a zero-point energy of 73.6 meV per atom, and at 298 K an entropy of 15.7 and a heat capacity of 18.3 J/(K·mol of atoms). The lowest gap in the spectrum runs from 693 to 714 cm⁻¹.", "The forces are those of its calculated ferromagnetic order at 0 K."]}, "run_times": {"this_property": ["Our DFT code, r²SCAN+U single point, 75 runs (spin-polarised): from 24 s (18 atoms, 512 k-points) to 4.9 min (36 atoms, 256 k-points) on 16 vCPUs, summing to 3.6 h.", "Our DFT code, PBEsol+U single point, 3 runs (18 atoms, spin-polarised): from 15 s (75 k-points) to 37 s (256 k-points) on 4 vCPUs, summing to 83 s.", "Our DFT code, PBEsol+U relaxation (18 atoms, 100 k-points, spin-polarised, 7 steps): 20 s on 16 vCPUs (AMD EPYC).", "Our DFT code, PBEsol+U single point with band energies (18 atoms, 192 k-points, bands at 87 k-points, spin-polarised): 21 s on 16 vCPUs (AMD EPYC).", "Our DFT code, PBEsol+U single point with band energies (18 atoms, 192 k-points, bands at 22 k-points, spin-polarised): 40 s on 4 vCPUs (Intel Xeon).", "Our DFT code, PBEsol+U DFPT permittivity and Born charges with their ground state (18 atoms, 192 k-points, further k-points of its own for the field's response, spin-polarised): 69 s on 16 vCPUs (AMD EPYC).", "phonopy, phonon spectrum and thermal properties from given force constants (18 atoms): 3 s on 4 vCPUs (AMD EPYC).", "phonopy, phonon density of states from given force constants (18 atoms): 2 s on 4 vCPUs (AMD EPYC).", "phonopy, phonon dispersion from given force constants (18 atoms): 2 s on 4 vCPUs (AMD EPYC).", "Together these used 59 vCPU-hours."]}}